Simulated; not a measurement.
{"formula": "Y5Ni2Zn", "space_group": "I4/mcm", "property": "a calculation that gave no result", "of": {"calculation": "magnetocrystalline anisotropy", "settings": {"functional": "r2SCAN", "self-consistent": false}}, "method": {"name": "magnetocrystalline anisotropy, for the crystal as relaxed in r²SCAN", "program": "dft"}, "caution": "The crystal's structure or ground state is in some doubt; see the notes after the results.", "structure": {"cell": {"a": 7.652, "c": 12.96}, "sites": [["Y", "4c", 0, 0, 0], ["Y", "16l", 0.1615, 0.6615, 0.1382], ["Ni", "8h", 0.3749, 0.8749, 0], ["Zn", "4a", 0, 0, 0.25]], "relaxed_in": "r²SCAN", "starting_structure": "a calculated one from the Alexandria database"}, "ground_state": {"method": "r²SCAN", "program": "dft", "energy_above_hull_meV_per_atom": 26, "magnetic_order": "ferromagnetic", "kind_of_order_is_decided_in_this_method": false}, "notes_on_the_results": {"notes": ["The anisotropy is not settled, since the spins' response to spin–orbit coupling could not be solved.", "The remaining notes are on the crystal's structure and ground state.", "The magnetic order is undecided, since the lowest states are too close to rank with confidence. DFT often gives a metal weak moments that the real one lacks, so this one's may not be real."]}, "run_times": {"this_calculation": ["r²SCAN single point with force-theorem magnetic anisotropy, stopped by an error (16 atoms, 5×5×5 k-mesh, spin-polarised): 52 s on 16 vCPUs (AMD EPYC)."]}}